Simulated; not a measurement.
{"formula": "LiN3", "space_group": "C2/m", "property": "the elastic constants, and the bulk, shear and Young's moduli", "method": {"name": "small strains, starting from the crystal as relaxed in r²SCAN", "program": "our DFT code", "run_in": "r²SCAN", "as_run": ["Our DFT code strained the relaxed crystal, in r²SCAN."], "by_quantity": ["bulk modulus: r²SCAN, Hill's mean"], "in_general": "The cell is strained slightly along each independent direction, its atoms are relaxed, and the elastic constants are read from the stresses, in the ground state's own method and magnetic order. The moduli are Hill's means for a dense polycrystal at 0 K. They say how a perfect crystal gives at first, and nothing of when it yields or breaks. Our DFT code, VASP or ABINIT gives the forces and stresses, and our own scripts fit the constants to them. Outside our DFT code they also relax the atoms, and they correct VASP's stress for its cutoff."}, "notes": ["Our DFT code strained the relaxed crystal, in r²SCAN."], "caution": "Some of these results are doubtful; see the notes after them.", "structure": {"cell": {"a": 5.541, "b": 3.296, "c": 4.849, "beta": 105.03}, "sites": [["Li", "2a", 0, 0, 0], ["N", "2d", 0, 0.5, 0.5], ["N", "4i", 0.3849, 0, 0.2605]], "relaxed_in": "r²SCAN", "starting_structure": "a calculated one from the Materials Project"}, "values": {"bulk_modulus_in_GPa": 40, "shear_modulus_in_GPa": 17, "Young's_modulus_in_GPa": 45}, "notes_on_the_results": {"notes": ["Elastic constants in GPa (atoms relaxed under strains of about 1%, x along a and y in the plane of a and b): C₁₁ = 73.2, C₁₂ = 21.1, C₁₃ = 15.4, C₂₂ = 58.6, C₂₃ = 21.3, C₃₃ = 151, C₄₄ = 3.3, C₅₅ = 24.7, C₆₆ = 21.7, C₁₅ = 10.3, C₂₅ = 2.6, C₃₅ = 29.0, C₄₆ = −3.4.", "A polycrystal, by Hill's mean: bulk modulus 39.5 GPa, shear modulus 17.1 GPa, Young's modulus 44.9 GPa, Poisson's ratio 0.31. The crystal is so anisotropic that the mean is only a rough guide, since Reuss's and Voigt's bounds put the shear modulus between 9.3 and 24.9 GPa."]}, "run_times": {"this_calculation": ["Our DFT code, r²SCAN relaxation in a fixed cell for the elastic constants, 9 runs (4 atoms, 405 k-points): from 7 s (3 steps) to 13 s (4 steps) on 4 vCPUs (AMD EPYC), summing to 88 s."]}}